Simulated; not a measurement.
{"title": "The residual resistivity of Ni5Al3 (space group Cmmm) with Al on sites of Ni, 6.2 for each 100 of all its sites, which is 10% of its Ni sites", "composition, at.%": {"Al": 43.8, "Ni": 56.2}, "the perfect crystal": "Ni5Al3 (space group Cmmm), Cmmm (65)", "series": ["The residual resistivity of Ni5Al3 (space group Cmmm) with Al on sites of Ni", "The residual resistivity of Ni5Al3 (space group Cmmm) with defects, about 6 for each 100 of all the crystal's sites", "The residual resistivity of aluminides with Al on sites of the other element, about 6 for each 100 of all the crystal's sites"], "method": "The Kubo–Greenwood formula, summed by our own script on the levels and velocities of plane-wave PAW DFT in VASP 6.6.1, in r²SCAN, PBEsol and LDA, all on structures that PBEsol relaxed at 400 eV on 2×2×2 k-points. Each method has one self-consistent run on each cell, on 8 other inequivalent k-points, at 400 eV, with a Gaussian smearing of 0.1 eV and the PBE PAW datasets Al and Ni. These cells have no spin, since PBEsol, begun with parallel moments, had kept none over 0.15 μB by the end of its relaxation, though its iterations can lose weak ones. A periodic cell conducts perfectly by itself, so each one's conductivity, as a mean over directions, was summed with an added scattering rate η of 0.1 to 0.5 eV (a Lorentzian's half width), and fitted to 1/(ρ + aη) + cη. The result is the cells' mean ρ, and the extrapolation is our own. The atoms are at rest, so it leaves out phonons, as well as grain boundaries, surfaces, spin–orbit coupling and localisation beyond the cell.", "structures found by": "Three supercells of different shapes each had 72 Al and 120 Ni sites. In each, 12 random Ni atoms were replaced by Al. Each cell was shaken and relaxed on the learned potential PET-MAD, and PBEsol then relaxed its atoms and its cell. The disorder is frozen in, and wasn't annealed. We didn't calculate whether the crystal would hold so much, or would hold it in this form, so a real film may instead have other defects, clusters or a second phase.", "our tests": "We compared about 680 of our results with about 3 defects for each 100 sites, in PBEsol, with the dilute limit by another method and program, which they needn't match exactly. In hosts with ample carriers, about 530 defects with no spin gave a median of 0.99 times that limit, with four fifths between 0.78 and 1.22 times, and all between 0.3 and 2.5. Another 70 weak scatterers, whose limit is under 5 µΩ·cm, gave 0.8 to 2.3 times, and 34 that were run with spin 0.2 to 1.9. In semimetals and other hosts with few carriers, 46 gave 0.1 to 3.3 times. That leaves out the cases that we call unresolved and ten whose guests lay in another place, and no larger amount was compared. The functionals share these errors, so their spread is no bound on them.", "lab check": "This method narrowly passed its lab check on crystals. r²SCAN (or PBEsol, for three with moments) was off by a factor of 1.32 on average, where our limit for passing is 1.35, against the measured residual resistivities of 21 crystals with 2 to 26% of vacancies or solutes. It gave 0.6 to 1.3 times the measured value, but 3.5 times for one nitride whose perfect crystal is unstable. It put in the right order all ten pairs that differ only in amount, and whose measured values differ by over 20%. None had interstitials or exchanged atoms, and none was of NiAl, TiN, Ru, Mo, Rh or Ir.", "doubts": ["The perfect crystal should give zero, but gives 8.8 µΩ·cm in r²SCAN, 9.5 µΩ·cm in PBEsol and 9.3 µΩ·cm in LDA, as the fit can take low transitions between a crystal's own bands for scattering. This value may be too high by about as much."], "results": {"r²SCAN": {"the residual resistivity, in µΩ·cm": 46.1, "the same from each cell alone, µΩ·cm": [48.0, 46.0, 44.2], "the same from η of 0.2 to 0.6 eV, µΩ·cm": 49.6, "the same for the perfect crystal, which should give zero, µΩ·cm": 8.8, "states at the Fermi level, per eV and atom": 0.51, "the perfect crystal's states there": 0.51}, "PBEsol": {"the residual resistivity, in µΩ·cm": 43.6, "the same from each cell alone, µΩ·cm": [45.8, 43.6, 41.5], "the same from η of 0.2 to 0.6 eV, µΩ·cm": 47.1, "the same for the perfect crystal, which should give zero, µΩ·cm": 9.5, "states at the Fermi level, per eV and atom": 0.53, "the perfect crystal's states there": 0.55}, "LDA": {"the residual resistivity, in µΩ·cm": 42.1, "the same from each cell alone, µΩ·cm": [44.2, 42.1, 39.9], "the same from η of 0.2 to 0.6 eV, µΩ·cm": 45.4, "the same for the perfect crystal, which should give zero, µΩ·cm": 9.3, "states at the Fermi level, per eV and atom": 0.52, "the perfect crystal's states there": 0.55}}, "the methods' range, as % of their mean": 9, "the resistivity over the number of defects for each 100 of all the sites, µΩ·cm": {"r²SCAN": 7.4, "PBEsol": 7.0, "LDA": 6.7}, "each element's rough share of the states at the Fermi level within the atoms' spheres, in r²SCAN, %": {"Al": 6, "Ni": 94}, "the relaxed cells, in PBEsol": {"density, g/cm³": 6.38, "the perfect crystal's density, g/cm³": 6.89, "swelling over the perfect crystal with as many sites, % by volume (unsure by 0.5 points or more)": 3.5, "the largest principal strain of any cell against the perfect crystal, at equal volumes, % (unsure by up to 2 points)": 1.4, "rms move of the atoms from their sites, Å": 0.12, "shortest and typical distance from an atom of the first element to the nearest of the second, Å": {"Al–Al": [2.49, 2.64], "Al–Ni": [2.28, 2.4], "Ni–Ni": [2.43, 2.51]}}, "the first cell": {"vectors, Å": [[6.525, 7.498, -7.616], [-9.805, 3.764, -7.615], [-3.279, 11.258, 7.613]], "atoms, Å": [["Al", -6.57, 11.3, -3.82], ["Al", -6.6, 9.24, -2.01], ["Al", -6.58, 13.36, -1.95], ["Al", -6.62, 11.25, -0.01], ["Al", -0.08, 16.7, -5.6], ["Al", -6.45, 13.43, 1.82], ["Al", -3.33, 15.09, -7.62], ["Al", -3.5, 12.88, -5.73], ["Al", -3.2, 17.14, -5.72], ["Al", -3.36, 15.12, -3.81], ["Al", -3.35, 12.88, -1.79], ["Al", -3.38, 17.16, -1.96], ["Al", -3.48, 14.94, -0.01], ["Al", -3.48, 13.06, 1.9], ["Al", 0.0, 5.93, -5.68], ["Al", -6.4, 11.19, 3.82], ["Al", 0.1, 16.57, -1.99], ["Al", -3.15, 2.17, -1.83], ["Al", -4.89, 1.89, -3.8], ["Al", -3.27, 7.51, -7.59], ["Al", -3.41, 5.38, -5.8], ["Al", -3.24, 9.64, -5.7], ["Al", -3.42, 7.64, -3.79], ["Al", -3.46, 5.37, -1.8], ["Al", -3.29, 9.63, -1.87], ["Al", -3.37, 7.5, -0.01], ["Al", 3.19, 12.89, -5.71], ["Al", -3.46, 9.48, 1.87], ["Al", -6.48, 7.53, 0.01], ["Al", -0.18, 11.31, -11.44], ["Al", -0.12, 9.1, -9.44], ["Al", -6.47, 5.78, -2.05], ["Al", -3.12, 11.26, -11.4], ["Al", 0.12, 11.09, -7.59], ["Al", 0.03, 9.04, -5.68], ["Al", 0.17, 13.24, -5.6], ["Al", -1.63, 13.0, -7.55], ["Al", 0.1, 11.12, -3.76], ["Al", -0.04, 9.1, -1.87], ["Al", -0.08, 13.4, -1.9], ["Al", -1.72, 13.07, -3.86], ["Al", -0.12, 11.17, -0.09], ["Al", -0.04, 9.01, 1.89], ["Al", -0.1, 13.53, 1.97], ["Al", -1.68, 11.27, 1.92], ["Al", -8.21, 14.98, -5.68], ["Al", -9.85, 15.01, -3.71], ["Al", -9.79, 12.93, -1.95], ["Al", -9.69, 17.14, -2.03], ["Al", 3.27, 14.98, -3.81], ["Al", 3.4, 12.89, -1.97], ["Al", -3.24, 9.65, 5.68], ["Al", -6.35, 18.88, -7.67], ["Al", -6.33, 16.76, -5.68], ["Al", -6.37, 20.75, -5.82], ["Al", 1.66, 13.21, -0.01], ["Al", 0.12, 3.7, -3.78], ["Al", -0.12, 1.66, -1.98], ["Al", 0.09, 5.88, -1.82], ["Al", -1.72, 5.66, -3.75], ["Al", -0.13, 3.87, 0.0], ["Al", -3.26, 13.11, -13.33], ["Al", -9.82, 9.66, -5.74], ["Al", 3.28, 7.58, -7.74], ["Al", 3.33, 5.26, -5.61], ["Al", 3.22, 9.63, -5.69], ["Al", -1.63, 16.83, -0.03], ["Al", 4.83, 7.46, -5.78], ["Al", 3.22, 7.47, -3.73], ["Al", -6.52, 9.15, -9.52], ["Al", -6.56, 13.39, -9.51], ["Al", -6.52, 11.26, -7.63], ["Al", -6.55, 9.14, -5.71], ["Al", -6.37, 13.24, -5.71], ["Al", -9.8, 7.57, -3.81], ["Al", -3.37, 13.0, -9.49], ["Al", -9.78, 9.62, -1.92], ["Al", -9.63, 14.97, -0.03], ["Al", -3.38, 20.43, -5.8], ["Al", -6.45, 5.89, -5.63], ["Al", -8.13, 5.66, -7.68], ["Al", -6.6, 18.76, -3.82], ["Al", -6.56, 16.68, -1.94], ["Al", -3.25, 9.55, -9.39], ["Ni", -9.81, 11.28, -3.82], ["Ni", -8.2, 13.17, -3.9], ["Ni", -8.2, 9.41, -3.85], ["Ni", -8.01, 11.28, -1.93], ["Ni", -5.14, 11.25, -1.91], ["Ni", -9.78, 11.27, -0.03], ["Ni", -8.14, 13.11, -0.01], ["Ni", -8.11, 9.36, -0.01], ["Ni", -7.96, 11.36, 1.97], ["Ni", -5.14, 11.26, 1.84], ["Ni", -6.56, 15.1, -7.54], ["Ni", -4.88, 16.93, -7.64], ["Ni", -4.96, 13.17, -7.67], ["Ni", -4.69, 15.03, -5.72], ["Ni", -1.85, 14.86, -5.73], ["Ni", -6.49, 15.01, -3.87], ["Ni", -4.9, 16.94, -3.8], ["Ni", -4.88, 13.13, -3.75], ["Ni", -4.76, 15.02, -1.92], ["Ni", -1.92, 15.06, -1.88], ["Ni", -6.56, 15.03, -0.04], ["Ni", -1.67, 5.65, -7.6], ["Ni", -5.0, 13.08, -0.06], ["Ni", -4.72, 15.18, 2.0], ["Ni", -1.94, 15.09, 1.83], ["Ni", -3.27, 18.83, -3.82], ["Ni", -1.66, 16.91, -3.76], ["Ni", -1.45, 18.76, -1.97], ["Ni", 1.45, 18.72, -1.9], ["Ni", -6.54, 7.47, -7.63], ["Ni", -4.93, 9.37, -7.6], ["Ni", -4.92, 5.66, -7.66], ["Ni", -4.72, 7.55, -5.74], ["Ni", -1.89, 7.46, -5.64], ["Ni", -6.55, 7.53, -3.82], ["Ni", -4.95, 9.44, -3.81], ["Ni", -4.84, 5.65, -3.82], ["Ni", -4.8, 7.55, -1.9], ["Ni", -1.9, 7.44, -1.91], ["Ni", -5.02, 9.42, -0.03], ["Ni", 1.48, 13.11, -7.6], ["Ni", -4.78, 7.49, 1.95], ["Ni", -1.9, 7.46, 1.87], ["Ni", -1.73, 13.21, -11.41], ["Ni", -1.72, 9.33, -11.4], ["Ni", -1.46, 11.29, -9.43], ["Ni", 1.36, 11.13, -9.6], ["Ni", -3.3, 11.28, -7.6], ["Ni", -1.63, 9.36, -7.54], ["Ni", -1.4, 11.29, -5.68], ["Ni", 1.44, 11.17, -5.67], ["Ni", -3.29, 11.27, -3.8], ["Ni", -1.64, 9.35, -3.78], ["Ni", -1.47, 11.29, -1.98], ["Ni", 1.45, 11.33, -1.84], ["Ni", -3.31, 11.25, 0.07], ["Ni", -1.65, 13.13, 0.07], ["Ni", -1.68, 9.34, 0.06], ["Ni", -3.35, 11.27, 3.73], ["Ni", -1.64, 13.09, 3.79], ["Ni", -1.67, 9.4, 3.71], ["Ni", -11.25, 15.12, -1.84], ["Ni", -8.32, 15.02, -1.96], ["Ni", -0.08, 14.92, -3.81], ["Ni", 1.65, 16.81, -3.8], ["Ni", 1.66, 13.09, -3.72], ["Ni", 1.88, 14.92, -1.87], ["Ni", -5.05, 18.79, -9.6], ["Ni", -0.02, 15.01, -0.02], ["Ni", 1.6, 16.89, 0.02], ["Ni", -7.89, 18.72, -5.82], ["Ni", -5.05, 18.75, -5.69], ["Ni", -3.29, 3.76, -3.8], ["Ni", -4.97, 13.17, 3.81], ["Ni", -1.44, 3.9, -1.96], ["Ni", 1.43, 3.7, -1.83], ["Ni", 3.21, 11.26, -7.59], ["Ni", -1.72, 5.68, -0.01], ["Ni", 4.88, 9.41, -7.55], ["Ni", -1.49, 3.81, 1.92], ["Ni", -8.37, 7.54, -5.76], ["Ni", 0.04, 7.43, -7.61], ["Ni", 1.66, 9.31, -7.63], ["Ni", 1.97, 7.41, -5.75], ["Ni", -0.02, 7.45, -3.76], ["Ni", 1.65, 9.31, -3.77], ["Ni", 1.64, 5.61, -3.8], ["Ni", 1.82, 7.51, -1.87], ["Ni", -5.05, 11.24, -9.51], ["Ni", -0.02, 7.5, -0.01], ["Ni", -8.17, 13.17, -7.56], ["Ni", -8.13, 9.39, -7.6], ["Ni", -7.96, 11.26, -5.74], ["Ni", -5.13, 11.16, -5.71], ["Ni", 3.27, 11.22, -3.79], ["Ni", -1.62, 5.63, 3.76], ["Ni", -4.85, 13.06, -11.48], ["Ni", -4.7, 15.02, -9.54], ["Ni", -1.8, 14.95, -9.48], ["Ni", -9.8, 3.83, -7.58], ["Ni", -11.37, 13.24, -0.1], ["Ni", -7.95, 3.87, -5.82], ["Ni", -5.14, 3.68, -5.63], ["Ni", -6.51, 7.53, -11.36], ["Ni", -4.76, 9.46, -11.48], ["Ni", -8.17, 16.85, -3.94], ["Ni", -4.68, 7.54, -9.5], ["Ni", -1.89, 7.49, -9.51]]}, "run_times": ["relaxations with the learned potential PET-MAD, and not DFT, 4 runs (192 atoms): 34 to 38 s each on 4 vCPUs (Intel Xeon).", "PBEsol test for moments, in VASP, 4 runs (192 atoms): 912 to 2,189 s each on 32 vCPUs (AMD EPYC).", "PBEsol relaxation, in VASP, 4 runs (192 atoms): 362 to 1,501 s each on 32 vCPUs (AMD EPYC, Intel Xeon).", "r²SCAN single point with optical matrix elements, in VASP, 6 runs (192 atoms): 2,745 to 3,509 s each on 32 vCPUs (AMD EPYC).", "PBEsol single point with optical matrix elements, in VASP, 6 runs (192 atoms): 1,094 to 2,207 s each on 32 vCPUs (AMD EPYC, Intel Xeon).", "LDA single point with optical matrix elements, in VASP, 6 runs (192 atoms): 1,897 to 2,438 s each on 32 vCPUs (AMD EPYC, Intel Xeon)."]}